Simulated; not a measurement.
{"formula": "Rb4PaF10", "space_group": "C2/m", "property": "relaxed structure and formation energy", "method": {"name": "r²SCAN", "program": "dft", "known_error": "On compounds of Pa to Cm in our tests, with or without rVV10, it missed over 50 measured formation enthalpies by 0.07 to 0.08 eV per atom and 147 volumes by 2.2% on average. Its competing phases and elements may have used any of our builds. Put on one zero, their energies agreed within 0.13 meV per atom in nine of ten, but about one magnetic run in fifty ended in another state."}, "notes": ["A learned potential took the relaxation's first steps, and DFT finished it. No distortion of lower symmetry was looked for, except any that an order of spins or orbitals brings, so the crystal may be unstable against one.", "The values with spin–orbit coupling rest on a further run, with no atom moved and the spins started along c. All the others leave it out. With Pa to Cm we haven't tested the coupling's effect on the formation energy against measurement, and it can differ much between functionals and between programs.", "The hull is built from a list of measured and predicted phases of these elements, in the same method. Most of those were relaxed by a learned potential and then loosely by DFT, which in a few left the potential's cell as it was.", "In our tests the cohesive energies of Th to Cm missed by up to 1 eV per atom.", "A label such as Rb1 counts that element's sites, in the structure's order.", "The formation energy is relative to bcc Rb, tetragonal Pa and F₂ molecules.", "Our list of phases has no other structure of this formula, so none was compared.", "Few compounds of Pa have been made, so a missing competing phase is likelier than usual.", "Protactinium has no stable isotope, so this crystal is radioactive.", "Where the moments lie on non-metals, the gap in r²SCAN can be far narrower than a hybrid functional's.", "r²SCAN can choose the wrong magnetic order, or give one to a crystal that really has none."], "caution": "Some of these results are doubtful; see the notes after them.", "values": {"formation_energy_eV_per_atom": -3.301, "energy_above_hull_meV_per_atom": 21, "cohesive_energy_eV_per_atom": 4.51, "band_gap_eV": 2.05, "gap_is_direct": false, "least_direct_gap_eV": 2.11, "density_g_per_cm3": 4.23, "volume_Å3_per_atom": 19.97, "magnetic_order": "ferromagnetic", "kind_of_order_is_decided_in_this_method": false, "net_moment_μB_per_formula_unit": 1.0, "formation_energy_with_spin_orbit_eV_per_atom": -3.309, "band_gap_with_spin_orbit_eV": 2.05, "dimensions_of_bonding": 3, "is_polar": false, "nearest_neighbours_Å": {"F–F": 2.0, "Pa–F": 2.21, "Rb–F": 2.73}, "neighbours": {"Rb1": "8 F at 2.73 to 2.86 Å", "Rb2": "8 F at 2.83 to 2.99 Å [distorted RbF₈ cube]", "Pa": "8 F (4 at 2.21 and 4 at 2.23 Å) [PaF₈ cube]", "F1": "1 F at 2.00 Å and 4 Rb (2 at 2.73 and 2 at 2.99 Å)", "F2": "1 Pa at 2.21 Å and 3 Rb (1 at 2.77, 1 at 2.86 and 1 at 2.88 Å)", "F3": "1 Pa at 2.23 Å and 3 Rb (1 at 2.82, 1 at 2.83 and 1 at 2.93 Å)"}, "lowest_mixture_of_other_formulas": [{"formula": "Rb3PaF8", "space_group": "I4/mmm", "share_of_atoms": 0.8, "formation_energy_eV_per_atom": -3.644, "structure_is_by_analogy": true}, {"formula": "RbF2", "space_group": "I4/mmm", "share_of_atoms": 0.2, "formation_energy_eV_per_atom": -2.038, "structure_is_from": "Alexandria"}], "energy_above_that_mixture_meV_per_atom": 21}, "structure": {"cell": {"a": 13.986, "b": 6.019, "c": 9.731, "beta": 132.99}, "sites": [["Rb", "4i", 0.2211, 0, 0.836], ["Rb", "4i", 0.3911, 0, 0.5899], ["Pa", "2a", 0, 0, 0], ["F", "4h", 0, 0.1665, 0.5], ["F", "8j", 0.0754, 0.2125, 0.9067], ["F", "8j", 0.1615, 0.2098, 0.2396]], "relaxed_in": "r²SCAN", "before_relaxation": {"source": "a calculated one from the Alexandria database", "space_group": "I4/m", "cell": {"a": 10.144, "c": 6.143}, "sites": [["Rb", "8h", 0.2054, 0.3936, 0], ["Pa", "2a", 0, 0, 0], ["F", "4d", 0, 0.5, 0.25], ["F", "16i", 0.081, 0.1608, 0.2081]]}}, "notes_on_the_results": {"notes": ["The crystal's relaxation began in space group I4/m with 15 atoms in the primitive cell, and didn't keep that symmetry.", "The magnetic order is undecided, since the lowest states are too close to rank with confidence.", "The gap depends on the order: in r²SCAN and on the same k-points, another state, with opposed spins and no net moment, has a gap that is 0.06 eV wider.", "The band gap is indirect, from the zone-boundary point k = (1, 0, −0.5) to the zone-boundary point k = (0.5, 0.5, 0). Both edges of the gap belong to the minority spin. The least direct gap within one spin lies at a point near k = (0.03, 0.49, −0.5). Here k is in the reciprocal axes of the conventional cell."]}, "run_times": {"relaxation_and_ground_state": ["The learned potential PET-MAD, first guess at the structure, which DFT may not use (15 atoms): 12 s on 4 vCPUs (Intel Xeon).", "r²SCAN single point, 3 runs (15 atoms): from 11 s (96 k-points, light settings) to 18 s (32 k-points, spin-polarised) on 4 vCPUs (Intel Xeon), summing to 46 s.", "r²SCAN single point, 13 runs (spin-polarised): from 8 s (15 atoms, 192 k-points, light settings) to 80 s (30 atoms, 96 k-points, light settings) on 16 vCPUs, summing to 6.4 min.", "r²SCAN relaxation, 2 runs (spin-polarised): 28 s (15 atoms, 160 k-points, 5 steps) and 91 s (30 atoms, 45 k-points, 9 steps) on 16 vCPUs (Intel Xeon).", "r²SCAN single point (15 atoms, 96 k-points, spin-polarised, light settings): 56 s on 4 vCPUs (Intel Xeon).", "r²SCAN single point, 3 runs (30 atoms, spin-polarised, light settings): from 34 s (48 k-points) to 3.0 min (96 k-points) on 16 vCPUs (Intel Xeon), summing to 4.3 min.", "r²SCAN single point with band energies, 4 runs (15 atoms, spin-polarised): from 8 s (24 k-points, bands at 15 k-points) to 25 s (144 k-points, bands at 52 k-points) on 16 vCPUs, summing to 63 s.", "r²SCAN+SOC single point with band energies (15 atoms, 24 k-points, bands at 15 k-points): 10 s on 16 vCPUs (AMD EPYC).", "Together these used 3.8 vCPU-hours."]}}